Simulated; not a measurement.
{"formula": "NiCO3", "space_group": "R-3c", "property": "the elastic constants, and the bulk, shear and Young's moduli", "method": {"name": "small strains, starting from the crystal as relaxed in RPBE", "program": "our DFT code", "run_in": "RPBE", "as_run": ["Our DFT code strained the relaxed crystal, in RPBE."], "by_quantity": ["bulk modulus: RPBE, Hill's mean"], "in_general": "The cell is strained slightly along each independent direction, its atoms are relaxed, and the elastic constants are read from the stresses, in the ground state's own method and magnetic order. The moduli are Hill's means for a dense polycrystal at 0 K. They say how a perfect crystal gives at first, and nothing of when it yields or breaks. Our DFT code, VASP or ABINIT gives the forces and stresses, and our own scripts fit the constants to them. Outside our DFT code they also relax the atoms, and they correct VASP's stress for its cutoff."}, "notes": ["Our DFT code strained the relaxed crystal, in RPBE."], "structure": {"cell": {"a": 4.688, "c": 15.249}, "sites": [["Ni", "6b", 0, 0, 0], ["C", "6a", 0, 0, 0.25], ["O", "18e", 0.2771, 0, 0.25]], "relaxed_in": "RPBE", "starting_structure": "a measured one from the Crystallography Open Database"}, "values": {"bulk_modulus_in_GPa": 105, "shear_modulus_in_GPa": 58, "Young's_modulus_in_GPa": 147}, "notes_on_the_results": {"notes": ["Elastic constants in GPa (atoms relaxed under strains of about 1%, x along a and y in the plane of a and b): C₁₁ = 230, C₁₂ = 78.1, C₁₃ = 57.0, C₃₃ = 137, C₄₄ = 46.4, C₁₄ = 9.6.", "A polycrystal, by Hill's mean: bulk modulus 105 GPa, shear modulus 58.2 GPa, Young's modulus 147 GPa, Poisson's ratio 0.27."]}, "run_times": {"this_calculation": ["Our DFT code, RPBE relaxation in a fixed cell for the elastic constants, 5 runs (10 atoms, 200 k-points, spin-polarised): from 8 s (3 steps) to 40 s (5 steps) on 16 vCPUs, summing to 1.7 min."]}}